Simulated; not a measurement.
{"formula": "CuSO4", "space_group": "Pban", "property": "band gap", "method": {"name": "HSE06, without phonons or spin–orbit coupling", "program": "dft", "known_error": "In our tests on nine magnetic oxides of copper, HSE06's gap was always wider than the measured one, by 1.4 eV on average."}, "notes": ["Whether the gap is direct is judged in the zone of the magnetic cell, which is twice as large as the crystal's primitive cell and folds its bands.", "Excitations within a partly filled d shell can absorb light far below this gap.", "The remaining notes are on the crystal's structure and ground state.", "r²SCAN+rVV10 can choose the wrong magnetic order, or give one to a crystal that really has none."], "values": {"band_gap_eV": 3.34, "gap_type": "indirect", "least_direct_gap_eV": 3.45, "sizes_of_the_largest_moments_within_atomic_spheres_μB": {"Cu": 0.78}}, "measured": ["Measured on CuSO4 (CuSO4 type, Pnma): ordered moment 0.8 μB (for Cu, neutron diffraction).", "Measured on CuSO4 (Pnma): ordered moment 0.83 μB (for Cu, 4.2 K).", "Measured on CuSO4 (Pnma): ordered moment 1 μB (for Cu, roughly, by neutron diffraction)."], "structure": {"origin_choice": 2, "cell": {"a": 4.244, "b": 7.74, "c": 4.18}, "sites": [["Cu", "2a", 0.25, 0.25, 0], ["S", "2c", 0.75, 0.25, 0.5], ["O", "8m", 0.0477, 0.6407, 0.2938]], "relaxed_in": "r²SCAN+rVV10", "starting_structure": "a calculated one from the Alexandria database"}, "ground_state": {"method": "r²SCAN+rVV10", "program": "dft", "energy_above_hull_meV_per_atom": 86, "band_gap_eV": 1.15, "magnetic_order": "antiferromagnetic"}, "notes_on_the_results": {"notes": ["The remaining notes are on the crystal's structure and ground state.", "The crystal lies 86 meV per atom above another structure of this formula, a measured one (COD 9009830) in space group Pnma."]}, "run_times": {"this_property": ["HSE06 single point with band energies (24 atoms, 45 k-points, bands at 10 k-points, spin-polarised): 83 s on 16 vCPUs (Intel Xeon)."]}}